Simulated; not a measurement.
{"formula": "ZnGa8Al6", "space_group": "P-3", "property": "optical response and colour of a metal", "method": {"name": "r²SCAN", "program": "dft", "known_error": "In our tests on 21 metals, its reflectance near 633 nm missed the measured one by 4 percentage points in the median, but by 19 to 28 in copper, TiN and AuAl₂, and in an earlier test by 38 in VN."}, "notes": ["The spectrum is that of independent particles, without local fields or spin–orbit coupling. The free electrons' damping isn't calculated, but taken as 0.1 eV. The transitions between bands are smeared by 0.1 eV, and their lifetimes, which would smooth peaks and dips, are left out.", "A reflectance is a flat surface's at normal incidence, and the colour is that of its mirror reflection in daylight. They and ε are means over polarisations. The film is free-standing and has that mean ε, and the sunlight is AM1.5G. The sphere is far smaller than the wavelength, and a value for a range is a mean over photon energy. The dip is the lowest clear local minimum from 390 to 750 nm, and its place is only rough.", "The lowest plasmon is taken as the first energy at which ε₁ rises through zero with an ε₂ under 2, or under 5 if that zero is sharp. The strongest peak of energy loss can lie far higher. Over 8 eV ε₁ often grazes zero, so the plasmon can be many eV wide, and another zero could have counted. Its energy hasn't been tested against measurement."], "structure": {"cell": {"a": 7.002, "c": 6.37}, "sites": [["Zn", "1a", 0, 0, 0], ["Ga", "2d", "1/3", "2/3", 0.0946], ["Ga", "6g", 0.0253, 0.3454, 0.3965], ["Al", "6g", 0.047, 0.3611, 0.8261]], "relaxed_in": "r²SCAN", "starting_structure": "a calculated one from the Alexandria database"}, "values": {"unscreened_plasma_energy_of_free_electrons_eV": 6.74, "least_unscreened_plasma_energy_over_polarisations_eV": 6.04, "polarisation_of_plasmon_and_onset": "along c", "lowest_plasmon_eV": 14.12, "interband_onset_eV": null, "reflectance_percent": {"450 nm": 81, "550 nm": 82, "633 nm": 83, "650 nm": 83}, "permittivity_at_633_nm": {"ε1": -37, "ε2": 30}, "dip_in_reflectance": {"wavelength_nm": 510, "reflectance_percent": 80}, "interband_ε2": {"0.5 eV": 274, "0.75 eV": 122, "1 eV": 71, "1.25 eV": 47, "1.5 eV": 38, "2 eV": 28, "3 eV": 13, "5 eV": 2.5}, "plasmonic_quality_−ε1/ε2_at_633_nm": 1.2, "colour_CIELAB": {"L*": 92, "a*": 1, "b*": 0, "C*": 1}, "sunlight_absorbed_by_an_opaque_piece_percent": 16, "daylight_through_a_10_nm_film_percent": 11, "width_of_hyperbolic_range_eV": 0.0, "absorption_of_a_small_sphere_in_water_um2_per_um3": {"400 to 700 nm": 5.4, "700 to 1350 nm": 1.5}, "mean_interband_ε2_from_800_to_2500_nm": 91}, "ground_state": {"method": "r²SCAN", "program": "dft", "energy_above_hull_meV_per_atom": 126, "magnetic_order": "none"}, "notes_on_the_results": {"notes": ["The free electrons' plasma energy is 6.74 eV (6.0 across c and 7.9 along c). The plasmon is given for light polarised along c, where the crystal conducts best. With the transitions between bands, the lowest plasmon lies at 14.12 eV, where that polarisation's ε₁ rises through zero and ε₂, with the free electrons' part, is 0.10.", "For light polarised along c, the ε₂ of the transitions between bands is already over 1 at 0.3 eV, the lowest energy that is looked at, so no onset is given. A clear window, in which it stays under 1 just above the plasmon, is looked for only where the plasmon lies under 5 eV.", "At 633 nm, by axis, ε is −32 + 35i across c and −47 + 19i along c. Depending on the polarisation, it reflects 79% across c and 90% along c, a contrast of 10 points by the unrounded values.", "The absorption of a small sphere of it in water has no strong, clear peak between 0.5 and 5 eV, but rises to 45 μm² per μm³ by 5 eV. The sphere's plasmon needs ε₁ near −3.5 and a small ε₂."]}, "run_times": {"this_property": ["r²SCAN single point with independent-particle optics (15 atoms, 252 k-points, 149 bands, k·p interpolation between the k-points): 50 s on 16 vCPUs (AMD EPYC)."]}}